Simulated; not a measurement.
{"formula": "Lu6Ge4O17", "space_group": "P2/c", "property": "point defect", "of": {"defect": "Ge on Lu's site", "site": ["Lu", "4g", 0.3304, 0.4053, 0.6946]}, "method": {"name": "HSE06 supercell at one k-point, with the atoms held where r²SCAN left them after a search in PBEsol, and corrected for its size", "program": "VASP 6.6.1, with our DFT code for the band gap and the permittivities, and pydefect 0.10.1 for the correction", "known_error": "This sort of defect wasn't checked systematically, but donors' levels deeper than 0.1 eV were 0.3 eV from measured ones on average, and anion vacancies' 0.5 eV."}, "notes": ["Only the nearest neighbours are listed, so longer bonds may be left out.", "The remaining notes are on the crystal's structure and ground state.", "The gap in r²SCAN is typically 20 to 30% too narrow, by our tests."], "caution": "Some of these results are doubtful; see the notes after them.", "values": {"host_band_gap_eV": 5.38, "stable_charges": [1, -1], "further_charges_may_be_stable": true, "transition_levels": [{"charges": "+1/-1", "above_valence_band_eV": 3.59, "below_conduction_band_eV": 1.78}]}, "structure": {"cell": {"a": 10.89, "b": 6.868, "c": 10.528, "beta": 111.58}, "sites": [["Lu", "4g", 0.073, 0.1617, 0.4266], ["Lu", "4g", 0.3304, 0.4053, 0.6946], ["Lu", "4g", 0.4515, 0.2533, 0.0256], ["Ge", "4g", 0.117, 0.3613, 0.8967], ["Ge", "4g", 0.2764, 0.0761, 0.229], ["O", "2e", 0, 0.5296, 0.25], ["O", "4g", 0.0549, 0.1558, 0.9488], ["O", "4g", 0.1286, 0.1426, 0.2482], ["O", "4g", 0.1461, 0.4477, 0.5128], ["O", "4g", 0.2573, 0.1122, 0.6119], ["O", "4g", 0.2597, 0.3239, 0.8623], ["O", "4g", 0.344, 0.2764, 0.1722], ["O", "4g", 0.4005, 0.0222, 0.3872], ["O", "4g", 0.4855, 0.4229, 0.6126]], "relaxed_in": "r²SCAN", "starting_structure": "a measured one from the Crystallography Open Database"}, "ground_state": {"method": "r²SCAN", "program": "our DFT code", "energy_above_hull_meV_per_atom": 14, "magnetic_order": "none"}, "notes_on_the_results": {"notes": ["Charges from +1 to −1 were calculated, in a supercell of 108 atoms whose images lie 12.0 Å apart. There, at one mean-value k-point, away from Γ, VASP relaxed 13 defect structures with PBEsol, and then, with r²SCAN, the best at each charge that the defect held. A relaxation stops, often at its first step in the second functional, once it is predicted to gain under 4 meV more in the first or 8 meV in the second, and that gain is counted. One that runs out of steps may have up to 50 meV left. The size correction (after Kumagai and Oba) uses a static permittivity of 9.1 to 12.0 by axis. Of three sites it is on the one that is lowest at a charge of +1, by 0.20 and 0.28 eV in PBEsol. Its other charges were started only there, and on another site its levels may differ.", "VASP then ran HSE06 on three of the defect's structures and on the perfect cell, with the atoms held. Those are the states that were stable in r²SCAN or might become so, and the hybrid hasn't tested any other charge. The valence-band top is the perfect cell's highest level, moved by r²SCAN's step from its k-point to the true top, and the gap of 5.4 eV is HSE06's by our DFT code.", "As the Fermi level rises through the gap, the defect's charge seems to go from +1 to −1. (+1/−1) lies 3.59 eV above the valence-band top and 1.78 eV below the conduction-band bottom. It takes more than one electron at once (negative U), and there the charge 0 lies 0.32 eV higher.", "Counting from the valence-band top, the study from r²SCAN's energies, in the same gap, has (+1/−1) at 3.54 eV.", "At a charge of +1, it has 6 O at 1.88 to 2.05 Å, where Lu had 6 O at 2.16 to 2.27 Å. At a charge of −1, it has 4 O at 2.03 to 2.30 Å, where Lu had 6 O at 2.16 to 2.27 Å (of which 2 O are now 2.67 Å away).", "The study in r²SCAN has these doubts, which the hybrid hasn't tested. A separate search, for the crystal's doping limits, found this defect lower, with a formation energy at the valence-band top of 5.22 eV at a charge of −1, though perhaps on another site. So a stable charge or a level may be missing or wrong here.", "HSE06 often makes so wide a gap too narrow, by a few tenths of an eV or, in the widest, by over 2 eV, so levels may lie further from one edge or both than is given, and one just inside the true gap may be missed."]}, "run_times": {"this_property": ["Our DFT code, r²SCAN single point (54 atoms, 18 k-points): 12 s on 16 vCPUs (AMD EPYC).", "Our DFT code, HSE06 single point with band energies (54 atoms, 12 k-points, bands at 2 k-points): 5.2 min on 32 vCPUs (AMD EPYC).", "Our DFT code, r²SCAN single point with band energies (54 atoms, 45 k-points, bands at 4 k-points): 24 s on 16 vCPUs (AMD EPYC).", "Our DFT code, r²SCAN DFPT Γ-point phonons, permittivity and Born charges with their ground state (54 atoms, 18 k-points, further k-points of its own for the field's response): 8.8 min on 16 vCPUs (AMD EPYC).", "pydefect, finite-size charge corrections, 14 runs: 2 to 3 s each on 4 vCPUs, summing to 36 s.", "Its runs, timed or not, include those on the perfect crystal, and the semilocal search for the defect's structures."]}}